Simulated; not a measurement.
{"step": "SiH3CH3* → CH3* + SiH3*", "covered_by": "CH2CHCH2*, 4 in the cell, or 3.4 a nm²", "face": "CoSi(100)", "about": "Part of a network of reactions for the thermal atomic layer deposition of CoSi on itself. The slab was cut from the crystal at rev-vdW-DF2's lattice (a = 4.419 Å), and is 7.5 Å thick, with its lowest 50% of atoms held and Co and Si outermost. In rev-vdW-DF2 it had the lowest surface energy, by only 1 to 3%, of 29 endings of 6 low-index faces that aren't polar, each in its smallest cell, at chemical potentials midway between those of the film's equilibria with its two neighbouring solids. In rev-vdW-DF2's tests of this slab with Cl, CO and an adatom, a finer k-mesh than the energies' moved an energy of adsorption by up to 0.008 eV (0.5%), a wider cell (where the site was the same) by 0.005 eV (0.3%), and more held layers by 0.01 eV (0.7%), where the percentages are of those energies' mean size. The clean slab has no moment in rev-vdW-DF2, but r²SCAN+rVV10 has a magnetic state that is 20 meV an atom lower, which isn't used.", "method": "Plane-wave PAW DFT in our DFT code. rev-vdW-DF2 made the structures and vibrations, from starts that learned potentials proposed, and r²SCAN+rVV10, optB88-vdW and RPBE are single points on those structures. optB88-vdW is close kin to rev-vdW-DF2, so their agreement shows little. RPBE has no dispersion, so it binds large fragments too weakly, to the slab and to each other. A star marks what is adsorbed. Energies are electronic, with no zero-point energy unless they say so. PET-MAD ran with D3 dispersion. The slab is Co48Si48, with its lowest 48 atoms held, in a cell of 1.17 nm² by 25 Å, with a dipole correction. Its k-mesh is 2×2 shifted for structures and 3×3 for energies, which are extrapolated from a Gaussian smearing of 0.2 eV. Each energy had a search for lower electronic states. rev-vdW-DF2's also tested for a magnet, and the other methods have spin only where it found one. In a bond or a structure the slab's atoms are marked (s) and the layer's (l), and z is from the slab's highest atom under the layer alone. Atoms count as bonded within 1.22 times the sum of their covalent radii plus 0.1 Å, and hollows of different stacking aren't told apart. Wavenumbers are with the slab held still, so by the reduced mass the stretch of a bond to one of its atoms is too low, by up to about half where that atom is much the lighter. The layer is held still too, so the stretch of a heavy atom's bond to one of its light atoms can be several times too low. The layer's copies are spectators, and whatever the equation names is added to them. Every structure has that same count, which stay whole on the slab but are arranged anew, and its energy is taken against the layer alone, as its own search arranged it, which needn't be the lowest way. What is added can squeeze the spectators into the rest of a small cell, which can cost more than on a wide face at this coverage. Only a metal atom that is added, bare or in a complex, may bond to spectators, and not if one of its ligands is their like. Any other bond to one counts as another species, and so as another step. Whether such a layer would form, or last at a process's temperature, isn't tested here. Each reactant and product is at its lowest found, in a cell of its own with the whole layer. But SiH3CH3* was sought by landing the free molecule, so a lower form may lie behind a barrier. A path may pass through such a form, and the values still count from the given one.", "the_layer_alone_in_rev-vdW-DF2": {"copies_by_their_bonds": {"C to 1 Co (×2); C to 1 Si": 4}}, "search": "The learned potential PET-MAD began 18 scans and 40 guesses with the bonds half made, tried tops in 80 further arrangements of the spectators, and refined the lowest. A further search put DFT's top on the clean face among the spectators. DFT tried only the lowest few paths, and a lower one may exist. Moves between sites, of the spectators too, are taken to be faster than the step.", "known_errors": ["Against 15 barriers of small molecules on Ru, Rh, Ir and NiAl, derived from measurements (three are those of functionals that match molecular beams, one of them RPBE), the mean absolute error was 0.41 eV (46% of the mean size) in rev-vdW-DF2, 0.50 (55%) in r²SCAN+rVV10, 0.35 (39%) in optB88-vdW and 0.16 (18%) in RPBE. On average rev-vdW-DF2 put the 7 from the gas 0.56 eV (77%) too low, the 5 splittings on the surface 0.29 eV (31%) too low and the 3 recombinations 0.28 eV (22%) too high. In rev-vdW-DF2, 29 differences between them of over 0.2 eV (0.87 on average) were 58% off, and 86% had the right sign. So rev-vdW-DF2 missed our pass mark (0.2 eV and 25%, with differences under 50% off and 85% right in sign). RPBE met it. Trends between faces are barely tested. No measured case had a halogen, a precursor or a large ligand, or was on Mo or a silicide.", "That check is of clean faces. Among spectators only two values were checked, water's binding among O on Ru and CO's barrier to burning among O on Rh (with 0.44 of a layer, against the measured 0.5), and the mean absolute error was 0.18 eV (20% of the mean size) in rev-vdW-DF2, 0.33 (37%) in r²SCAN+rVV10, 0.18 (21%) in optB88-vdW and 0.27 (30%) in RPBE. These are too few for a pass.", "A lower arrangement may exist. A fragment that is no step's reactant has seldom had such a start.", "Of 161 random states and tops on covered faces, a search twice as long from another seed found one lower by over 0.1 eV for 29 (18%), by 1.12 eV at most, and only a higher one for 25. It found one for 1 of the 2 that had none.", "In 14 random cases with no spin in the narrower cells, VASP's r²SCAN+rVV10 gave the saddles' heights over their two ends within 0.008 eV of this program's on average (1.0% of their mean size), and 0.04 eV at worst."], "outcome": "The top is a saddle that was converged on DFT's forces, with a negative curvature along its mode. DFT relaxations from its two sides gave the structures before and after it. Those could stop at 0.05 eV/Å, so either may be a shelf and no true minimum.", "top_above_the_reactants_eV": {"covered": {"rev-vdW-DF2": 1.11, "r²SCAN+rVV10": 1.11, "optB88-vdW": 1.2, "RPBE": 1.46, "range": "0.35 eV, 29% of their mean size (0.09 eV without RPBE)"}, "clean": {"rev-vdW-DF2": 0.88, "r²SCAN+rVV10": 1.0, "optB88-vdW": 0.85, "RPBE": 1.07}}, "top_above_the_free_molecule_eV": {"covered": {"rev-vdW-DF2": 0.41, "r²SCAN+rVV10": 0.21, "optB88-vdW": 0.54, "RPBE": 2.02, "range": "1.81 eV, 228% of their mean size (0.33 eV without RPBE)", "signs": "agree"}, "clean": {"rev-vdW-DF2": -0.34, "r²SCAN+rVV10": -0.47, "optB88-vdW": -0.26, "RPBE": 0.55}}, "top_above_the_products_eV": {"covered": {"rev-vdW-DF2": 0.83, "r²SCAN+rVV10": 0.9, "optB88-vdW": 0.85, "RPBE": 0.93, "range": "0.10 eV, 11% of their mean size (0.07 eV without RPBE)"}, "clean": {"rev-vdW-DF2": 0.95, "r²SCAN+rVV10": 1.16, "optB88-vdW": 0.83, "RPBE": 0.94}}, "reaction_energy_eV": {"covered": {"rev-vdW-DF2": 0.28, "r²SCAN+rVV10": 0.21, "optB88-vdW": 0.35, "RPBE": 0.53, "range": "0.32 eV, 93% of their mean size (0.14 eV without RPBE)", "signs": "agree"}, "clean": {"rev-vdW-DF2": -0.07, "r²SCAN+rVV10": -0.16, "optB88-vdW": 0.02, "RPBE": 0.13}}, "rise_of_the_top_from_the_clean_face_eV": {"rev-vdW-DF2": 0.75, "r²SCAN+rVV10": 0.68, "optB88-vdW": 0.8, "RPBE": 1.47, "range": "0.79 eV, 85% of their mean size (0.12 eV without RPBE)", "signs": "agree"}, "entrance": "PET-MAD pressed the molecule through the layer onto the slab and lifted it off in several ways, and DFT relaxed only the highest point of the lowest one or two, with the height of its centre held and springs that keep its bonds from stretching far, which can raise it. A point whose layer then moved by over 0.8 Å is passed over, so the easiest way in may be lower. It lay 4.7 Å from the slab, and at -0.11 eV against the free molecule in rev-vdW-DF2. So no clear barrier over the gas was seen, but the potential may hide one further in. The layer moved by up to 0.5 Å in that relaxation, so a point further in may lie higher.", "rates": {"about": "By transition-state theory, at kT/h over the highest in free energy of the top and the two sides, with no tunnelling, diffusion or count of equivalent paths. Where two fragments meet, a constant is per site, and is to be multiplied by both coverages. The adsorbate's atoms vibrate harmonically on a rigid slab, with imaginary modes and those under 50 cm⁻¹ raised to that, which understates the entropy of what is loosely bound. They leave out the layer's own vibrations and the entropy of its arrangements.", "°C": [200, 300, 400], "forward": {"rev-vdW-DF2_zero_point_change_to_the_top_eV": -0.05, "rev-vdW-DF2_prefactor_over_the_top_at_300_°C_per_s": "7.4e+11", "log10_rate_constant_per_s": {"rev-vdW-DF2": [0.5, 2.5, 3.9], "r²SCAN+rVV10": [0.5, 2.5, 3.9], "optB88-vdW": [-0.5, 1.7, 3.2], "RPBE": [-3.2, -0.5, 1.3], "range": [3.7, 3.0, 2.6], "range_without_RPBE": [1.0, 0.8, 0.7]}}, "backward": {"rev-vdW-DF2_zero_point_change_to_the_top_eV": 0.0, "rev-vdW-DF2_prefactor_over_the_top_at_300_°C_per_s": "5.4e+12", "log10_rate_constant_per_s": {"rev-vdW-DF2": [3.9, 5.5, 6.6], "r²SCAN+rVV10": [3.2, 4.9, 6.0], "optB88-vdW": [3.7, 5.3, 6.4], "RPBE": [2.9, 4.6, 5.8], "range": [1.0, 0.9, 0.8], "range_without_RPBE": [0.7, 0.6, 0.6]}}, "from_the_gas": {"about": "Of an ideal gas that is trapped at every collision, and then either leaves or takes this step, on 15 sites a nm². It assumes a free way to where the path begins, which may be a ready hole in the layer, so the real chance may be orders of magnitude lower.", "collisions_per_site_and_s_at_10_Pa": [12000.0, 11000.0, 10000.0], "log10_chance_per_collision_if_the_way_in_is_free": {"rev-vdW-DF2": [-9.2, -8.4, -7.8], "r²SCAN+rVV10": [-7.1, -6.6, -6.2], "optB88-vdW": [-10.7, -9.6, -8.8], "RPBE": [-26.3, -22.5, -19.8], "range": [19.2, 15.9, 13.6], "range_without_RPBE": [3.6, 3.0, 2.6]}}}, "in_rev-vdW-DF2": {"apart": {"SiH3CH3*": "Si to 1 Co; H to 1 Co", "CH3*": "C to 1 Co", "SiH3*": "Si to 2 Co and 1 Si; H to 1 Co"}, "along_the_path": {"before": {"eV_against_the_top_on_the_structures_mesh": -1.03, "parting_C1–Si5_Å": 1.92, "bonded": "Si to 1 Co and 1 Si; H to 1 Co"}, "top": {"eV_against_the_top_on_the_structures_mesh": 0.0, "parting_C1–Si5_Å": 2.98, "bonded": "C to 1 Co and 1 Si; Si to 1 Co and 1 Si; H to 1 Co"}, "after": {"eV_against_the_top_on_the_structures_mesh": -0.41, "parting_C1–Si5_Å": 3.42, "bonded": "C to 1 Co; Si to 1 Co and 1 Si; H to 1 Co"}}, "at_the_top": {"bonds_to_the_slab_Å": {"C1–Co(s)": [1.99], "C1–Si(s)": [2.42], "Si5–Co(s)": [2.24], "Si5–Si(s)": [2.43], "H8–Co(s)": [1.56]}, "own_bonds_Å": {"C1–H2": 1.09, "C1–H3": 1.09, "C1–H4": 1.13, "Si5–H6": 1.49, "Si5–H7": 1.5, "Si5–H8": 1.67}, "bader_charge_e": -0.3, "bader_charges_e": {"C1": -0.33, "H2": 0.02, "H3": 0.02, "H4": 0.01, "Si5": 1.75, "H6": -0.65, "H7": -0.65, "H8": -0.47}, "work_function_eV": {"the_layer_alone": 4.07, "with_it": 4.11}, "wavenumbers_cm-1": "290i 133 189 217 300 355 404 458 484 526 593 675 710 960 1117 1185 1280 1402 1711 2123 2141 2629 3025 3099", "to_the_nearest_spectators_Å": ["H2–H(l) 1.89", "H4–H(l) 2.09", "Si5–H(l) 2.79"], "structure_Å": "C1 0.00 0.00 1.67; H2 0.09 0.94 2.22; H3 -0.60 -0.73 2.22; H4 1.05 -0.40 1.55; Si5 -2.15 2.05 1.84; H6 -3.22 1.73 2.83; H7 -1.01 2.53 2.68; H8 -2.54 3.54 1.20; Si(s) -1.56 0.66 -0.06; Co(s) 0.54 -0.25 -0.23; Co(s) -2.52 2.87 -0.20; H(l) 1.28 2.41 2.10; H(l) 1.26 -2.25 2.50; H(l) -4.16 0.11 1.89"}}, "notes": ["On the clean face, the C–Si distance is already 2.66 Å in the minimum before the saddle, which is past what counts as a bond.", "In RPBE the reactant lies above the free molecule at this structure, so barriers and rates from that state mean little there."], "doubts": ["Some of these results are doubtful; see the notes after them."], "notes_on_the_results": {"doubts": ["On PET-MAD 10 of 40 starts of SiH3CH3* on the clean face broke up, so it may split as it lands. Its state is only the lowest that stayed whole."]}, "run_times": ["a search for a fragment's layers with the learned potential PET-MAD (176 atoms): 5,891 s on 16 vCPUs (AMD EPYC).", "anneals by molecular dynamics, and relaxations with a learned potential, and not DFT (128 atoms): 136 s on one shared H100.", "relaxations with a learned potential, and not DFT (128 atoms): 2 s on one shared H100.", "rev-vdW-DF2 relaxation of a slab in our DFT code, 5 runs (128 atoms): 134 to 597 s each on 16 vCPUs (AMD EPYC).", "rev-vdW-DF2 single point on a slab in our DFT code, with a search for lower electronic states, 4 runs (128 to 136 atoms): 40 to 891 s each on 16 vCPUs (AMD EPYC, Intel Xeon).", "a search for a fragment's poses with the learned potential PET-MAD (104 atoms): 585 s on 16 vCPUs (AMD EPYC).", "a search for a step's saddles with the learned potential PET-MAD, 3 runs (104 to 136 atoms): 2,373 to 3,707 s each on 16 vCPUs (AMD EPYC, Intel Xeon).", "a search for a fragment's poses among spectators with the learned potential PET-MAD (136 atoms): 1,190 s on 16 vCPUs (AMD EPYC).", "rev-vdW-DF2 search for a saddle and its ends in our DFT code, with the learned potential PET-MAD choosing the steps, 2 runs (136 atoms): 422 to 1,330 s each on 16 vCPUs (Intel Xeon).", "r²SCAN+rVV10 single point on a slab in our DFT code, with a search for lower electronic states, 2 runs (128 to 136 atoms): 159 to 271 s each on 16 vCPUs (AMD EPYC, Intel Xeon).", "optB88-vdW single point on a slab in our DFT code, with a search for lower electronic states, 2 runs (128 to 136 atoms): 61 to 144 s each on 16 vCPUs (AMD EPYC, Intel Xeon).", "RPBE single point on a slab in our DFT code, with a search for lower electronic states, 2 runs (128 to 136 atoms): 55 to 59 s each on 16 vCPUs (AMD EPYC).", "rev-vdW-DF2 force constants of an adsorbate by finite differences in our DFT code, 2 runs (136 atoms): 330 to 374 s each on 16 vCPUs (AMD EPYC)."]}